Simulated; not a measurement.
{"formula": "Ca2NiMnO6", "space_group": "P312", "property": "lattice thermal conductivity", "of": {"temperature_K": 300}, "method": {"name": "the phonons' Boltzmann equation with three-phonon, four-phonon and isotope scattering but none by spins, and wave-like tunnelling between branches, on forces from r²SCAN+U", "program": "The DFT code, phono3py 4.13 and FourPhonon 1.3, with our own scripts for the force constants", "known_error": "In our test of r²SCAN near 300 K on 44 crystals that are bonded in three dimensions, it lay typically 13% above single crystals' measured values and 50% above polycrystals', and one in ten was off by a factor of 2. None of those was a metal or a magnet, or held hydrogen."}, "notes": ["The conductivity is a mean over directions, for the perfect lattice as it is at 0 K, whether or not that survives to this temperature.", "The force constants were fitted to the forces in 142 randomly displaced supercells, with Born charges found by perturbation theory with PBEsol+U, on the crystal as relaxed in that, with a U of 3.9 eV on Mn and 6.2 eV on Ni.", "The forces are those of the ferromagnetic state that was calculated, at 0 K. Heat that the spins carry is left out, and so is their scattering of phonons. That scattering would lower the lattice's part, above all where the spins are disordered. In our test at 300 K, MnF₂, MnO and MnTe, and NiO and Fe₂O₃ with a U, came out at 0.7 to 1.4 times their measured conductivities, but Cr₂O₃ at 3.4 times.", "The strongest bonds set the cubic forces' share, which says little of a loosely held atom.", "The carriers' medians are weighted by the heat that each mode carries, and that of the free path needn't be the product of the other two. These medians follow whichever modes still carry the heat, so more scattering can raise them.", "The carriers' speed along a direction is only its part that way, and the figures that name no direction are of the mean.", "Branches are counted from the lowest at each wavevector.", "The phonons' mesh has 891 wavevectors, and a listed mode's share of the heat is that of all its equivalent wavevectors together. The modes nearest Γ also stand for the longer waves that the mesh misses, so their shares, and those of the lowest frequencies, depend on the mesh.", "Tunnelling between branches is in the conductivity, and is left out of the shares of the heat and of the medians.", "The grains' walls are taken to scatter every phonon. The values by axis within one grain include tunnelling.", "The crystal is taken as perfectly ordered, and any mixing of its elements on one kind of site, as in a solid solution, would usually lower the conductivity, and greatly if their masses differ widely.", "An element's sites are numbered in the order in which the structure lists them.", "The heat capacity and the diffusivity too are the vibrations' alone.", "Wavevectors q are in the reciprocal axes of the conventional cell.", "The remaining notes are on the crystal's structure and ground state.", "In our tests on oxides, the gap in r²SCAN with a U missed measured ones by 0.5 eV on average, and was about as often too wide as too narrow.", "r²SCAN+U can choose the wrong magnetic order, or give one to a crystal that really has none."], "caution": "The crystal's structure or ground state is in some doubt; see the notes after the results.", "structure": {"cell": {"a": 5.423, "c": 4.88}, "sites": [["Ca", "1a", 0, 0, 0], ["Ca", "1d", "1/3", "2/3", 0.5], ["Ni", "1e", "2/3", "1/3", 0], ["Mn", "1f", "2/3", "1/3", 0.5], ["O", "6l", 0.4012, 0.0679, 0.2479]], "relaxed_in": "r²SCAN+U (U = 2.4 eV on Ni and 1.7 eV on Mn)", "starting_structure": "a calculated one from the Alexandria database"}, "values": {"conductivity_W_per_m_K": 17, "conductivity_by_axis_W_per_m_K": {"a": 6.8, "b": 6.8, "c": 36}, "isotopically_pure_conductivity_W_per_m_K": 17, "conductivity_in_100_nm_grains_W_per_m_K": 11, "conductivity_by_axis_within_one_100_nm_grain_W_per_m_K": {"a": 4.5, "b": 4.5, "c": 25}, "frequency_below_which_heat_is_carried_in_100_nm_grains_cm-1": {"50%": 119, "90%": 288}, "percent_of_heat_by_the_lowest_three_branches_in_100_nm_grains": 68, "lattice_thermal_diffusivity_mm2_per_s": 6.7, "isochoric_heat_capacity_MJ_per_m3_K": 2.47, "heat_carriers": {"median_free_path_nm": 49, "median_speed_km_per_s": 4.8, "median_lifetime_ps": 7.9, "percent_of_heat_capacity_that_carries_half_the_heat": 1.8}, "heat_carriers_along_the_best_direction": {"median_speed_km_per_s": 5.9, "median_lifetime_ps": 7.9, "percent_of_heat_capacity_that_carries_half_the_heat": 1.4}, "heat_carriers_along_the_worst_direction": {"median_speed_km_per_s": 2.6, "median_lifetime_ps": 9.2, "percent_of_heat_capacity_that_carries_half_the_heat": 0.6}, "frequency_below_which_heat_is_carried_cm-1": {"50%": 115, "90%": 222}, "percent_of_heat_by_frequency_cm-1": {"0 to 50": 9, "50 to 100": 36, "100 to 150": 32, "150 to 200": 10, "200 to 250": 4, "250 to 300": 3, "300 to 350": 1, "350 to 400": 2, "over 400": 4}, "percent_of_heat_by_branch": {"1": 24, "2": 30, "3": 21, "4": 10, "5": 1, "6": 2, "7 to 30": 11}, "modes_that_carry_the_most_heat": [{"branch": 2, "at": "q = (1/9, 0, 1/11)", "equivalent_wavevectors": 12, "frequency_cm-1": 45, "speed_km_per_s": 4.3, "lifetime_ps": 44, "percent_of_heat": 3.6}, {"branch": 3, "at": "q = (1/9, 0, 1/11)", "equivalent_wavevectors": 12, "frequency_cm-1": 70, "speed_km_per_s": 7.4, "lifetime_ps": 15, "percent_of_heat": 3.5}, {"branch": 3, "at": "q = (1/9, 0, 0)", "equivalent_wavevectors": 6, "frequency_cm-1": 52, "speed_km_per_s": 6.5, "lifetime_ps": 23, "percent_of_heat": 2.5}, {"branch": 3, "at": "q = (0, 0, 1/11)", "equivalent_wavevectors": 2, "frequency_cm-1": 55, "speed_km_per_s": 8.5, "lifetime_ps": 46, "percent_of_heat": 2.4}, {"branch": 2, "at": "q = (2/9, 0, 1/11)", "equivalent_wavevectors": 12, "frequency_cm-1": 69, "speed_km_per_s": 6.0, "lifetime_ps": 17, "percent_of_heat": 2.0}, {"branch": 1, "at": "q = (1/3, 1/9, 1/11)", "equivalent_wavevectors": 12, "frequency_cm-1": 70, "speed_km_per_s": 7.0, "lifetime_ps": 10, "percent_of_heat": 1.6}, {"branch": 1, "at": "q = (1/9, 0, 0)", "equivalent_wavevectors": 6, "frequency_cm-1": 25, "speed_km_per_s": 3.0, "lifetime_ps": 66, "percent_of_heat": 1.6}, {"branch": 2, "at": "q = (4/9, −1/9, 2/11)", "equivalent_wavevectors": 12, "frequency_cm-1": 120, "speed_km_per_s": 7.8, "lifetime_ps": 8.8, "percent_of_heat": 1.6}], "heat_capacity_weighted_anharmonic_linewidth_percent_of_frequency": 1.3, "cubic_forces_at_classical_thermal_displacements_percent_of_harmonic": 14, "four_phonon_percent_of_heat_carrying_phonons_scattering": 6, "tunnelling_percent_of_conductivity": 2}, "ground_state": {"method": "r²SCAN+U", "program": "dft", "energy_above_hull_meV_per_atom": 23, "magnetic_order": "ferromagnetic", "kind_of_order_is_decided_in_this_method": false}, "notes_on_the_results": {"notes": ["The conductivity would be 7% higher without four-phonon scattering, and 1% lower in the relaxation-time approximation.", "Our own correction for the longest sound waves, which phono3py's mesh samples poorly, gives 6% of the conductivity.", "By the fitted force constants, the lowest optical mode at Γ is 81 cm⁻¹, with 52% of its kinetic energy on O and 38% on Ca (20% on Ca2 and 18% on Ca1); and the lowest mode of the waves that double the cell, at M, is 42 cm⁻¹, with 54% of its kinetic energy on O, 23% on Ni and 23% on Mn. A mode can be low because its atoms are heavy, so these shares needn't show which atom is held most loosely.", "A separate calculation of its harmonic spectrum, by frozen waves, found no imaginary mode at its own wavevectors.", "The remaining notes are on the crystal's structure and ground state.", "The magnetic order is undecided, since the lowest states are too close to rank with confidence.", "The gap depends on the order: in r²SCAN+U and on the same k-points, another state, with opposed spins and no net moment, has a gap that is 0.05 eV wider."]}, "run_times": {"this_property": ["Drawing of randomly displaced supercells: 2 s on 4 vCPUs (Intel Xeon).", "r²SCAN+U single point, 146 runs (spin-polarised): from 9 s (30 atoms, 18 k-points) to 46 s (50 atoms, 30 k-points) on 16 vCPUs (AMD EPYC), summing to 48 min.", "PBEsol+U single point, 2 runs (10 atoms, spin-polarised): 10 s (96 k-points) and 20 s (392 k-points) on 4 vCPUs (AMD EPYC).", "PBEsol+U relaxation (10 atoms, 96 k-points, spin-polarised, 5 steps): 15 s on 4 vCPUs (AMD EPYC).", "PBEsol+U single point with band energies, 3 runs (10 atoms, 392 k-points, spin-polarised): from 15 s (bands at 12 k-points) to 33 s (bands at 83 k-points) on 4 vCPUs (AMD EPYC), summing to 66 s.", "PBEsol+U DFPT permittivity and Born charges with their ground state (10 atoms, 150 k-points, further k-points of its own for the field's response, spin-polarised): 24 s on 16 vCPUs (AMD EPYC).", "phono3py and FourPhonon, phonon Boltzmann transport with three-phonon scattering and randomly sampled four-phonon processes, after a fit of force constants to given forces (10 atoms, 891 three-phonon q-points): 4.5 min on 16 vCPUs (AMD EPYC).", "Together these used 14 vCPU-hours."]}}